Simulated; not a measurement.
{"formula": "Ni7Pt", "space_group": "Fm-3m", "property": "vacancy", "of": {"defect": "Ni vacancy", "site": ["Ni", "4a", 0, 0, 0], "charge": 0}, "method": {"name": "r²SCAN supercell, relaxed in a fixed cell", "program": "dft", "known_error": "In 25 pure metals the vacancy's energy was 0.3 eV from the measured one on average and up to 1.1 eV off; no alloy or metallic compound was checked, and of magnetic compounds only two oxides, whose O vacancies were 0.3 and 0.9 eV too high."}, "notes": ["It is in a ferromagnetic supercell of 64 atoms that repeats every 10.1 Å.", "An element's sites are numbered in the order in which the structure lists them.", "The values leave out spin–orbit coupling.", "The remaining notes are on the crystal's structure and ground state.", "r²SCAN can give a metal moments that are too large, or that the real one lacks, and can choose the wrong order."], "caution": "Some of these results are doubtful; see the notes after them.", "structure": {"cell": {"a": 7.119}, "sites": [["Ni", "4a", 0, 0, 0], ["Ni", "24d", 0, 0.25, 0.25], ["Pt", "4b", 0.5, 0.5, 0.5]], "relaxed_in": "r²SCAN", "starting_structure": "a calculated one from the Alexandria database"}, "values": {"formation_energy_with_its_atom_put_in_its_element_eV": 1.39, "the_same_with_no_atom_moved_eV": 1.41, "element_as": "ferromagnetic fcc Ni (space group Fm-3m)", "change_of_net_moment_muB": -0.8}, "ground_state": {"method": "r²SCAN", "program": "dft", "energy_above_hull_meV_per_atom": 10, "magnetic_order": "ferromagnetic"}, "notes_on_the_results": {"notes": ["Of the sites that DFT relaxed, the cheapest is Ni1.", "Relaxing moves the nearest atoms: 12 Ni by 0.01 Å inwards on average.", "A learned potential (PET-OMat) gave DFT its first guesses, and found no other low minimum by pushing the atoms around this vacancy. Also relaxed: Ni2, 0.03 eV higher (its largest move is Pt's 0.04 Å).", "The crystal lies above a mixture that has elemental Ni, so Ni's chemical potential in it may be above the element's, which would raise the energy by as much."]}, "run_times": {"this_property": ["The learned potential PET-OMat, relaxations of a supercell with a vacancy (63 atoms, 2 defect positions): 26 s on 16 vCPUs (AMD EPYC).", "r²SCAN relaxation in a fixed cell (63 atoms, 3×3×3 k-mesh, spin-polarised, 6 steps): 1.7 min on 16 vCPUs (Intel Xeon).", "r²SCAN relaxation in a fixed cell (63 atoms, 3×3×3 k-mesh, spin-polarised, 4 steps): 6 s on one H100 GPU.", "r²SCAN relaxation in a fixed cell (64 atoms, 3×3×3 k-mesh, spin-polarised, 4 steps): 3.6 min on 4 vCPUs (Intel Xeon Platinum 8488C).", "r²SCAN single point, 4 runs (spin-polarised): from 7 s (8 atoms, 6×6×6 k-mesh) to 4.2 min (63 atoms, 3×3×3 k-mesh) on 4 vCPUs (Intel Xeon), summing to 8.2 min.", "r²SCAN single point, 2 runs (63 atoms, 6×6×6 k-mesh, spin-polarised): 2.9 to 9.5 min each on 16 vCPUs (Intel Xeon).", "Together these used 4.7 vCPU-hours and 6 s of an H100.", "Its runs, timed or not, include those on the perfect crystal, but not any shared ones behind its element's energy."]}}